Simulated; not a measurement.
{"formula": "Lu(HSeO3)(SeO3)·2H2O", "space_group": "P2_12_12_1", "property": "orbital make-up of the electronic states", "method": {"name": "r²SCAN+rVV10, with Löwdin's projections of the states", "program": "our DFT code", "known_error": "In our tests on 61 crystals, our DFT code and VASP agreed within 0.05 eV on a centre and 1 point on a share nine times in ten, but another choice of orbitals often changes a share by 10 to 60% of itself, and typically moves a centre by 0.1 eV, or by 0.3 for an early metal's d and 0.7 for a metal's p."}, "notes": ["Our DFT code projects the states on free atoms' orbitals, made orthogonal by Löwdin's method, and our own script averages over energy, so counts and shares are approximate.", "A shell's centre is the mean energy of the middle 80% of its filled states, over all its element's atoms, and its marks are the means around their 10% and 90% points. Its count includes its share of the bonds, so a formally empty shell has one too.", "What a shell has below the lowest energy that is counted, as in the 2s bands of N, O and F, is left out, so its count can be short.", "Energies are from the valence-band top, and states are counted down to −12 eV. A shell may have gaps between its marks, so its centre is a mean and needn't be a level. Weight in a distant band can pull a mark far out, and the centre too.", "The shares of the highest filled and the lowest empty state are means over any states that are degenerate with them. Those within 0.3 eV can differ, since a flatter band nearby can outweigh that state.", "The rest of the states lies in shells that aren't named, such as most elements' outer s, or in no orbital, as between the atoms. Most metals' empty p shells aren't projected on, so their neighbours' counts and shares take in part of that weight.", "The d shell of Lu is wide enough to take in part of the neighbours' states, so its weight in the filled states can be too high.", "r²SCAN puts Lu's filled 4f levels too high, so their centre is too shallow, and their share of the highest filled states can be too high.", "These states are calculated without spin–orbit coupling, which would split Lu 4f and Se 4p.", "The remaining notes are on the crystal's structure and ground state.", "The gap in r²SCAN+rVV10 is typically 20 to 30% too narrow, by our tests."], "values": {"filled_shells": {"Lu 5d": {"electrons_per_atom": 1.2, "centre_eV": -3.26, "lower_mark_eV": -6.9, "upper_mark_eV": -1.0}, "Lu 4f": {"electrons_per_atom": 14.0, "centre_eV": -1.63, "lower_mark_eV": -2.0, "upper_mark_eV": -1.2}, "H 1s": {"electrons_per_atom": 0.4, "centre_eV": -6.38, "lower_mark_eV": -7.7, "upper_mark_eV": -3.5}, "Se 4p": {"electrons_per_atom": 2.1, "centre_eV": -4.56, "lower_mark_eV": -6.6, "upper_mark_eV": -0.9}, "O 2p": {"electrons_per_atom": 4.9, "centre_eV": -2.69, "lower_mark_eV": -6.5, "upper_mark_eV": -0.5}}, "shares_within_0.3_eV_of_the_valence_band_top_percent": {"O 2p": 77, "Se 4p": 10, "Lu 4f": 3, "Lu 5d": 1, "the rest": 10}, "shares_within_0.3_eV_of_the_conduction_band_bottom_percent": {"Se 4p": 53, "O 2p": 23, "Lu 5d": 5, "H 1s": 2, "the rest": 17}, "shares_of_the_highest_filled_state_percent": {"O 2p": 74, "Se 4p": 12, "Lu 4f": 1, "the rest": 11}, "shares_of_the_lowest_empty_state_percent": {"Se 4p": 52, "O 2p": 22, "Lu 5d": 8, "H 1s": 1, "the rest": 16}}, "structure": {"cell": {"a": 6.468, "b": 6.789, "c": 15.836}, "sites": [["Lu", "4a", 0.1228, 0.118, 0.2171], ["H", "4a", 0.0412, 0.2545, 0.8985], ["H", "4a", 0.025, 0.4263, 0.1016], ["H", "4a", 0.1084, 0.2569, 0.0399], ["H", "4a", 0.182, 0.0764, 0.9167], ["H", "4a", 0.1858, 0.167, 0.5483], ["Se", "4a", 0.129, 0.3269, 0.4229], ["Se", "4a", 0.1508, 0.3767, 0.7268], ["O", "4a", 0.0368, 0.8882, 0.699], ["O", "4a", 0.0572, 0.2074, 0.5176], ["O", "4a", 0.1095, 0.9093, 0.1014], ["O", "4a", 0.0878, 0.1684, 0.9438], ["O", "4a", 0.1119, 0.3087, 0.0986], ["O", "4a", 0.1467, 0.1206, 0.362], ["O", "4a", 0.1852, 0.4392, 0.2598], ["O", "4a", 0.1906, 0.8008, 0.2667]], "relaxed_in": "r²SCAN+rVV10", "starting_structure": "a measured one from the Crystallography Open Database"}, "ground_state": {"method": "r²SCAN+rVV10", "program": "our DFT code", "energy_above_hull_meV_per_atom": 0, "magnetic_order": "none"}, "run_times": {"this_property": ["Our DFT code, r²SCAN+rVV10 single point with density of states (64 atoms, 48 k-points, 288-point k-mesh for the density of states): 4.9 min on 16 vCPUs (AMD EPYC)."]}}